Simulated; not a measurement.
{"formula": "AcAg2O4", "space_group": "C2/c", "property": "relaxed structure and formation energy", "method": {"name": "r²SCAN", "program": "dft", "known_error": "On oxides and halides in our tests, it missed measured formation enthalpies by 0.07 eV per atom and volumes by 1% on average."}, "notes": ["A learned potential took the relaxation's first steps, and DFT finished it. No distortion of lower symmetry was looked for, except any that an order of spins or orbitals brings, so the crystal may be unstable against one.", "The values with spin–orbit coupling rest on a further run, with no atom moved and the spins started along c. All the others leave it out.", "The hull is built from a list of measured and predicted phases of these elements, in the same method. Most of those were relaxed by a learned potential and then loosely by DFT, which in a few left the potential's cell as it was.", "In our tests the cohesive energies of 22 transition metals missed by 0.4 eV per atom on average, and a compound carries its elements' errors in proportion.", "A label such as Ag1 counts that element's sites, in the structure's order.", "The formation energy is relative to fcc Ag, fcc Ac and O₂ molecules.", "Our list of phases has no other structure of this formula, so none was compared.", "Actinium has no stable isotope, so this crystal is radioactive.", "r²SCAN can choose the wrong magnetic order, or give one to a crystal that really has none."], "caution": "Some of these results are doubtful; see the notes after them.", "structure": {"cell": {"a": 8.664, "b": 10.515, "c": 6.174, "beta": 133.64}, "sites": [["Ag", "4a", 0, 0, 0], ["Ag", "4c", 0.25, 0.25, 0], ["Ac", "4e", 0, 0.3756, 0.25], ["O", "8f", 0.1563, 0.1795, 0.1974], ["O", "8f", 0.2081, 0.4239, 0.093]], "relaxed_in": "r²SCAN", "before_relaxation": {"source": "a guess, made by putting other elements into another crystal's structure, and relaxing or resizing it with learned potentials", "space_group": "C2/c", "cell": {"a": 8.666, "b": 10.452, "c": 6.158, "beta": 133.87}, "sites": [["Ag", "4a", 0, 0, 0], ["Ag", "4c", 0.25, 0.25, 0], ["Ac", "4e", 0, 0.3752, 0.25], ["O", "8f", 0.1541, 0.1797, 0.1989], ["O", "8f", 0.205, 0.4262, 0.0935]]}}, "values": {"formation_energy_eV_per_atom": -1.485, "energy_above_hull_meV_per_atom": 0, "cohesive_energy_eV_per_atom": 4.43, "band_gap_eV": 0.49, "gap_is_direct": false, "least_direct_gap_eV": 0.59, "density_g_per_cm3": 8.27, "volume_Å3_per_atom": 14.53, "magnetic_order": "antiferromagnetic", "kind_of_order_is_decided_in_this_method": true, "net_moment_μB_per_formula_unit": 0.0, "formation_energy_with_spin_orbit_eV_per_atom": -1.487, "band_gap_with_spin_orbit_eV": 0.43, "dimensions_of_bonding": 3, "is_polar": false, "nearest_neighbours_Å": {"Ag–O": 2.01, "Ac–O": 2.61}, "neighbours": {"Ag1": "4 O (2 at 2.14 and 2 at 2.15 Å) and 2 Ag at 3.09 Å [AgO₄ square, angles 84 to 96°]", "Ag2": "4 O (2 at 2.01 and 2 at 2.02 Å) and 2 Ag at 3.14 Å [AgO₄ square, angles 86 to 94°]", "Ac": "8 O (4 at 2.61, 2 at 2.62 and 2 at 2.63 Å)", "O1": "2 Ag at 2.01 and 2.15 Å (110° apart) and 2 Ac at 2.61 Å", "O2": "2 Ag at 2.02 and 2.14 Å (112° apart) and 2 Ac at 2.62 and 2.63 Å"}, "shortest_distances_of_other_pairs_Å": {"Ag–Ac": 3.66}, "lowest_mixture_of_other_formulas": [{"formula": "AcAgO3", "space_group": "Pbcm", "share_of_atoms": 0.714, "formation_energy_eV_per_atom": -1.987, "structure_is_from": "Alexandria"}, {"formula": "AgO", "space_group": "P2_1/c", "share_of_atoms": 0.286, "formation_energy_eV_per_atom": -0.156, "structure_is_from": "the Materials Project"}], "energy_above_that_mixture_meV_per_atom": -21}, "notes_on_the_results": {"notes": ["Through its 4 O, each Ag shares edges with 2 Ac, and corners with 4 Ag (Ag–O–Ag 110 to 112°) and 4 Ac. Through its 8 O, Ac shares edges with 4 Ag and 4 Ac, and corners with 8 Ag.", "The relaxed crystal is itself among the listed phases, one built by analogy with a form of YCu₂O₄.", "The band gap is indirect, from Γ to the zone-boundary point k = (0, 1, 0). The least direct gap lies at a point near k = (0.29, 0.81, −0.06). Here k is in the reciprocal axes of the conventional cell.", "Without a U, the gap in r²SCAN of a compound with moments on an open d shell can be several times too narrow."]}, "run_times": {"relaxation_and_ground_state": ["The learned potential PET-MAD, first guess at the structure, which DFT may not use (14 atoms): 10 s on 4 vCPUs (AMD EPYC).", "r²SCAN single point, 4 runs (14 atoms): from 19 s (60 k-points, light settings) to 46 s (4×4×4 k-mesh, spin-polarised, light settings) on 4 vCPUs, summing to 2.0 min.", "r²SCAN single point, 10 runs (spin-polarised): from 13 s (28 atoms, 32 k-points, light settings) to 61 s (14 atoms, 192 k-points) on 16 vCPUs, summing to 4.1 min.", "r²SCAN relaxation, 2 runs (14 atoms, 192 k-points, spin-polarised): 3.4 min (8 steps) and 3.6 min (5 steps) on 16 vCPUs (Intel Xeon).", "r²SCAN single point with band energies, 4 runs (14 atoms, spin-polarised): from 20 s (60 k-points, bands at 20 k-points) to 75 s (192 k-points, bands at 343 k-points) on 16 vCPUs, summing to 3.1 min.", "r²SCAN+SOC single point with band energies (14 atoms, 60 k-points, bands at 20 k-points): 62 s on 16 vCPUs (AMD EPYC).", "Together these used 4.2 vCPU-hours."]}}